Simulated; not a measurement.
{"formula": "Sr3CaMnO6", "space_group": "R-3c", "property": "surface energy and band edges", "of": {"face": "(1 0 -1 1)", "terminations": ["O, with Mn at 0.34 Å beneath it as cut", "O, with Sr at 0.23 Å beneath it as cut"]}, "method": {"name": "r²SCAN+U (U = 1.7 eV on Mn) on a slab", "program": "dft"}, "notes": ["The cut parts a slightly buckled plane of atoms, and a face that ends in the whole plane can have very different values.", "The cut breaks 22.1 Sr–O (2.58 to 2.72 Å), 4.4 Mn–O (1.95 Å) and 2.2 Ca–O (2.31 Å) bonds per nm², for the two new faces together.", "The slab's two sides differ, so its energy and stress are their means, and any pair of numbers is in the order of the terminations.", "With a U, the d or f electrons at a face may have several states, and no other was sought.", "The slab is bare and stoichiometric. A learned potential (PET-OMat) chose its cut.", "The remaining notes are on the crystal's structure and ground state.", "In our tests on oxides, the gap in r²SCAN with a U missed measured ones by 0.5 eV on average, and was about as often too wide as too narrow.", "r²SCAN+U can choose the wrong magnetic order, or give one to a crystal that really has none."], "caution": "Some of these results are doubtful; see the notes after them.", "values": {"mean_surface_energy_J_per_m2": null, "ionisation_energy_eV": null, "electron_affinity_eV": null}, "structure": {"cell": {"a": 9.634, "c": 11.371}, "sites": [["Sr", "18e", 0.3643, 0, 0.25], ["Ca", "6a", 0, 0, 0.25], ["Mn", "6b", 0, 0, 0], ["O", "36f", 0.0217, 0.1733, 0.3988]], "relaxed_in": "r²SCAN+U (U = 1.7 eV on Mn)", "starting_structure": "a guess, made by putting other elements into another crystal's structure, and relaxing or resizing it with learned potentials", "slab": {"atoms": 66, "thickness_A": 20.2, "surface_cell": {"a": 6.73, "b": 6.73, "gamma": 91.4}}}, "ground_state": {"method": "r²SCAN+U", "program": "dft", "energy_above_hull_meV_per_atom": 0, "magnetic_order": "antiferromagnetic"}, "notes_on_the_results": {"notes": ["As cut, the slab has an electric field inside, from a polar cut or from charge that passes between its sides, and it wasn't relaxed. Another termination of this face needn't have one. Such a field tilts a slab's levels, and makes its energy depend on its thickness. So its figures are unreliable, and none is given as a value."], "on_the_method": {"known_error": "None applies, since it gives no value."}}, "run_times": {"this_property": ["The learned potential PET-OMat, first guess at the structure, which DFT may not use (22 atoms): 6 s on 4 vCPUs (AMD EPYC).", "The learned potential PET-OMat, screening and relaxations of candidate slabs, 4 runs: from 63 s (at most 96 atoms, 1 face) to 3.4 min (at most 96 atoms, 10 faces) on 16 vCPUs (AMD EPYC), summing to 7.1 min.", "r²SCAN+U relaxation in a fixed cell, 6 runs (spin-polarised, cell with vacuum): from 78 s (66 atoms, 6 k-points, 5 steps) to 4.4 min (110 atoms, 6 k-points, 5 steps) on 16 vCPUs (Intel Xeon), summing to 14 min.", "r²SCAN+U single point, 15 runs (spin-polarised): from 12 s (22 atoms, 54 k-points) to 27 min (66 atoms, 81 k-points, cell with vacuum) on 16 vCPUs (Intel Xeon), summing to 57 min.", "r²SCAN+U single point, 2 runs (22 atoms, spin-polarised): 61 s (36 k-points) and 68 s (45 k-points) on 4 vCPUs (Intel Xeon).", "r²SCAN+U single point with band energies, 3 runs (9 k-points, spin-polarised, cell with vacuum): from 4.2 min (66 atoms, bands at 20 k-points) to 5.8 min (110 atoms, bands at 17 k-points) on 16 vCPUs (Intel Xeon), summing to 15 min.", "r²SCAN+U single point with band energies (22 atoms, 3×3×3 k-mesh, bands at 1 k-point, spin-polarised): 28 s on 4 vCPUs (Intel Xeon).", "HSE06 single point with band energies (22 atoms, 3×3×3 k-mesh, bands at 5 k-points, spin-polarised): 57 s on 16 vCPUs (AMD EPYC).", "HSE06 single point, 3 runs (4 k-points, spin-polarised, cell with vacuum): from 2.6 min to 4.0 min (both of those: 66 atoms) on 16 vCPUs (Intel Xeon), summing to 9.5 min.", "Together these used 28 vCPU-hours.", "These runs were for 5 cuts of its faces together."]}}